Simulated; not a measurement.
{"formula": "YBi3O6", "space_group": "R-3", "property": "electric field gradients and quadrupole couplings", "method": {"name": "r²SCAN", "program": "dft", "known_error": "In our tests on 74 crystals, 83 quadrupole couplings of various elements lay typically 10% from the measured ones, and within 25% four times in five, though small ones can be far off."}, "notes": ["The gradients are for atoms at rest. Vzz is the tensor's principal value of largest size. A coupling is the size of eQVzz/h, for the isotope's tabulated quadrupole moment Q (Stone, IAEA, INDC(NDS)-0833, 2021, and for Bi arXiv:2503.19488). A site's number counts its element's sites in the structure's order. The gradients are calculated with harder PAW data than usual, which can change the gradients at elements other than Bi by about a tenth.", "Spin–orbit coupling is left out, which can move the gradients at and beside Bi. In our tests it moved some heavy elements' by next to nothing, and Bi's in Bi₂Se₃ by over half.", "The remaining notes are on the crystal's structure and ground state.", "With spin–orbit coupling a gap in r²SCAN is usually too narrow, so it needn't be nearer the real one than the gap without."], "caution": "Some of these results are doubtful; see the notes after them.", "structure": {"cell": {"a": 10.379, "c": 11.126}, "sites": [["Y", "3a", 0, 0, 0], ["Y", "3b", 0, 0, 0.5], ["Bi", "18f", 0.0496, 0.2561, 0.2078], ["O", "18f", 0.0212, 0.1739, 0.8649], ["O", "18f", 0.0517, 0.2044, 0.3917]], "relaxed_in": "r²SCAN", "starting_structure": "a calculated one from the Materials Project"}, "values": {"sites": {"Y1": {"Vzz_1e21_V_per_m2": -11.8, "asymmetry": 0.0}, "Y2": {"Vzz_1e21_V_per_m2": 3.61, "asymmetry": 0.0}, "Bi": {"Vzz_1e21_V_per_m2": 37.9, "asymmetry": 0.92, "Vzz_axis": "at right angles to c", "isotope": "209Bi", "quadrupole_coupling_size_MHz": 387, "highest_NQR_line_MHz": 59.9}, "O1": {"Vzz_1e21_V_per_m2": 5.85, "asymmetry": 0.82, "isotope": "17O", "quadrupole_coupling_size_MHz": 3.62, "highest_NQR_line_MHz": 0.987}, "O2": {"Vzz_1e21_V_per_m2": 5.47, "asymmetry": 0.37, "isotope": "17O", "quadrupole_coupling_size_MHz": 3.39, "highest_NQR_line_MHz": 0.991}}}, "ground_state": {"method": "r²SCAN", "program": "dft", "energy_above_hull_meV_per_atom": 88, "magnetic_order": "none"}, "notes_on_the_results": {"notes": ["By Löwdin's projections, Bi's p orbital along the axis of Vzz holds 0.51 electrons, and the two across it 0.58 each on average. These counts move charge from anions to cations, so they compare only between sites with like neighbours, and to about 0.03 electron. In our tests an imbalance of under 0.2 electron followed the gradient poorly.", "Where the asymmetry is near 1, Vzz's sign and axis say little.", "The remaining notes are on the crystal's structure and ground state.", "Without spin–orbit coupling, a wide gap in r²SCAN of an oxide of Bi is typically within about 10% of the measured edge of absorption."]}, "run_times": {"this_property": ["r²SCAN single point with electric field gradients (20 atoms, 128 k-points, 800 eV cutoff): 15 s on 16 vCPUs (AMD EPYC).", "r²SCAN single point (20 atoms, 128 k-points): 9 s on 16 vCPUs (AMD EPYC).", "Together these used 6.4 vCPU-minutes."]}}